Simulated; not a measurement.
{"formula": "Pd5Al2Ge", "space_group": "Pbam", "property": "orbital make-up of the electronic states", "method": {"name": "r²SCAN, with Löwdin's projections of the states", "program": "our DFT code", "known_error": "In our tests on 61 crystals, our DFT code and VASP agreed within 0.05 eV on a centre and 1 point on a share nine times in ten, but another choice of orbitals often changes a share by 10 to 60% of itself, and typically moves a centre by 0.1 eV, or by 0.3 for an early metal's d and 0.7 for a metal's p."}, "notes": ["Our DFT code projects the states on free atoms' orbitals, made orthogonal by Löwdin's method, and our own script averages over energy, so counts and shares are approximate.", "A shell's centre is the mean energy of the middle 80% of its filled states, over all its element's atoms, and its marks are the means around their 10% and 90% points. Its count includes its share of the bonds, so a formally empty shell has one too.", "Energies are from the Fermi level, and states are counted down to −12 eV, or −17 for Al 3p, Ge 4s and Ge 4p. A shell may have gaps between its marks, so its centre is a mean and needn't be a level. Weight in a distant band can pull a mark far out, and the centre too.", "Densities of states are of both spins, and are converged to about 5%, except beside narrow peaks and in dips. Those at the Fermi level are averaged over about 0.1 eV, so beside a steep edge they take in its tail.", "The rest of the states lies in shells that aren't named, such as most elements' outer s, or in no orbital, as between the atoms. Most metals' empty p shells aren't projected on, so their neighbours' counts and shares take in part of that weight."], "values": {"filled_shells": {"Pd 4d": {"electrons_per_atom": 9.3, "centre_eV": -3.71, "lower_mark_eV": -5.7, "upper_mark_eV": -1.9}, "Al 3p": {"electrons_per_atom": 2.0, "centre_eV": -4.16, "lower_mark_eV": -7.4, "upper_mark_eV": -0.6}, "Ge 4s": {"electrons_per_atom": 1.3, "centre_eV": -9.92, "lower_mark_eV": -11.2, "upper_mark_eV": -3.3}, "Ge 4p": {"electrons_per_atom": 2.7, "centre_eV": -4.62, "lower_mark_eV": -7.2, "upper_mark_eV": -1.0}}, "states_at_the_fermi_level_per_eV_per_atom": 0.37, "mean_states_per_eV_per_atom_in_ranges_from_the_fermi_level": {"−1.5 to 0 eV": 0.32, "−0.3 to 0 eV": 0.41, "0 to 0.3 eV": 0.33, "0 to 1.5 eV": 0.3}, "shares_at_the_fermi_level_percent": {"Pd 4d": 46, "Al 3p": 28, "Ge 4p": 10, "Ge 4s": 3, "the rest": 13}, "states_at_the_fermi_level_per_eV_per_atom_of_its_element": {"Pd 4d": 0.28, "Al 3p": 0.42, "Ge 4s": 0.077, "Ge 4p": 0.3}}, "structure": {"cell": {"a": 5.458, "b": 10.436, "c": 4.089}, "sites": [["Pd", "2a", 0, 0, 0], ["Pd", "4g", 0.1154, 0.2723, 0], ["Pd", "4h", 0.1809, 0.6024, 0.5], ["Al", "4h", 0.1367, 0.851, 0.5], ["Ge", "2c", 0, 0.5, 0]], "relaxed_in": "r²SCAN", "starting_structure": "a calculated one from the Alexandria database"}, "ground_state": {"method": "r²SCAN", "program": "our DFT code", "energy_above_hull_meV_per_atom": 42, "magnetic_order": "none"}, "notes_on_the_results": {"notes": ["Within 1.5 eV of the Fermi level the density of states, per eV and atom and averaged over about 0.1 eV, is highest (0.55) at the lower end of that range. Within 1.5 eV of the Fermi level it is lowest (0.21) at +1.45 eV."]}, "run_times": {"this_property": ["Our DFT code, r²SCAN single point with density of states (16 atoms, 252 k-points, 1,344-point k-mesh for the density of states): 40 s on 16 vCPUs (AMD EPYC)."]}}